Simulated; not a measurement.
{"formula": "La2ZnGe2", "space_group": "C2/m", "property": "Bader charges", "method": {"name": "r²SCAN, with Bader's analysis of the density", "program": "our DFT code", "known_error": "In our tests on over 100 crystals, our DFT code's and VASP's mean charges of an element differed by 0.01 e in the median, and by about 0.3 e at most, in perchlorates, where our DFT code's match a calculation with all the electrons."}, "notes": ["Sites are numbered by element in the order of the structure's list, and are given only where an element's atoms differ by 0.05 e or more.", "A Bader charge is not an oxidation state: in a salt it's usually smaller, and in an alloy it also counts how the atoms share the space.", "Our own script averages the atoms' charges, and gives any maximum of the density on a bond between two like atoms of a non-metal or metalloid to those atoms.", "Electrons between the atoms, as in an electride, count as an atom's unless the density has a maximum there."], "caution": "The crystal's structure or ground state is in some doubt; see the notes after the results.", "structure": {"cell": {"a": 11.382, "b": 4.298, "c": 10.927, "beta": 111.41}, "sites": [["La", "4i", 0.0888, 0, 0.4123], ["La", "4i", 0.3033, 0, 0.8538], ["Zn", "4i", 0.4255, 0, 0.1842], ["Ge", "4i", 0.0445, 0, 0.9117], ["Ge", "4i", 0.3419, 0, 0.3607]], "relaxed_in": "r²SCAN", "starting_structure": "a calculated one from the Alexandria database"}, "values": {"mean_charges_e": {"La": 1.4, "Zn": -0.31, "Ge": -1.24}, "charges_of_unlike_sites_e": {"La1": 1.33, "La2": 1.47, "Ge1": -0.98, "Ge2": -1.5}, "mean_basin_volumes_Å3": {"La": 24.4, "Zn": 19.3, "Ge": 28.2}}, "ground_state": {"method": "r²SCAN", "program": "our DFT code", "energy_above_hull_meV_per_atom": 31, "magnetic_order": "ferromagnetic", "kind_of_order_is_decided_in_this_method": false}, "notes_on_the_results": {"notes": ["The remaining notes are on the crystal's structure and ground state.", "The magnetic order is undecided, since a rougher run with opposed spins, which are slight within the atomic spheres, ended near or below parallel spins and wasn't followed up. DFT often gives a metal weak moments that the real one lacks, so this one's may not be real."]}, "run_times": {"this_property": ["Our DFT code, r²SCAN single point with Bader charges (10 atoms, 400 k-points, spin-polarised): 77 s on 16 vCPUs (AMD EPYC)."]}}